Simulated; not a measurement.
{"formula": "C6H18HgMnN4Sb2Se5", "space_group": "P-1", "property": "Mössbauer parameters", "of": {"nucleus": "121Sb"}, "method": {"name": "r²SCAN+rVV10", "program": "dft", "known_error": "In our tests its isomer shifts missed 16 measured ones by 0.5 mm/s on average, and its quadrupole couplings missed 83 measured ones of various elements, three of them Sb's, by 10% in the median."}, "notes": ["The parameters are for atoms at rest. Velocities are for the γ ray of 37.13 keV. The coupling is eQVzz, for the ground level's tabulated quadrupole moment Q of −543 mb (Stone, IAEA, INDC(NDS)-0833, 2021). A site's number counts its element's sites in the structure's order.", "The hyperfine field rests on the calculated magnetic order, leaves out its orbital and dipolar parts, and isn't given as a value. At Sb in Pd₂MnSb it was 15% too large (Phys. Rev. C 13, OSTI 7362589).", "The isomer shift is against InSb, from the density at the nucleus by a straight line that is fitted to the measured shifts of 16 sites. In our tests that line put InSb itself at +0.47 mm/s, and not at zero. How well it ranks similar crystals hasn't been tested.", "Spin–orbit coupling is left out, which can move the gradients at and beside Hg and Sb. In our tests it moved some heavy elements' by next to nothing, and Bi's in Bi₂Se₃ by over half.", "The gradients are those of the magnetic state, whose order, uneven filling of the orbitals or slight distortion can give a site a gradient or an asymmetry that the structure's symmetry forbids.", "The remaining notes are on the crystal's structure and ground state.", "Without a U, the gap in r²SCAN+rVV10 of a compound with moments on an open d shell can be several times too narrow.", "r²SCAN+rVV10 can choose the wrong magnetic order, or give one to a crystal that really has none."], "structure": {"cell": {"a": 7.51, "b": 10.675, "c": 12.544, "alpha": 69.18, "beta": 78.74, "gamma": 87.26}, "sites": [["N", "2i", -0.0035, 0.285, 0.2723], ["N", "2i", 0.1364, 0.9587, 0.2467], ["N", "2i", 0.206, 0.2236, 0.083], ["N", "2i", 0.4734, 0.2268, 0.2136], ["H", "2i", -0.0136, 0.1194, 0.0709], ["H", "2i", -0.0008, 0.9383, 0.2695], ["H", "2i", 0.0485, 0.3723, 0.272], ["H", "2i", 0.0404, 0.3645, 0.9806], ["H", "2i", 0.1074, 0.7446, 0.6577], ["H", "2i", 0.1522, 0.7739, 0.8269], ["H", "2i", 0.1399, 0.9039, 0.0983], ["H", "2i", 0.1614, 0.6001, 0.8516], ["H", "2i", 0.1652, 0.4265, 0.0582], ["H", "2i", 0.1766, 0.1372, 0.9582], ["H", "2i", 0.196, 0.8752, 0.2941], ["H", "2i", 0.3431, 0.974, 0.1047], ["H", "2i", 0.3696, 0.6541, 0.9514], ["H", "2i", 0.4038, 0.3322, 0.9347], ["H", "2i", 0.4258, 0.4143, 0.0976], ["H", "2i", 0.4413, 0.8516, 0.7833], ["H", "2i", 0.4666, 0.1719, 0.0191], ["H", "2i", 0.5149, 0.2757, 0.2617], ["Hg", "2i", 0.1628, 0.3332, 0.7202], ["Mn", "2i", 0.2012, 0.1335, 0.286], ["Sb", "2i", 0.2954, 0.574, 0.3793], ["Sb", "2i", 0.4323, 0.1714, 0.5315], ["C", "2i", 0.0722, 0.6863, 0.8362], ["C", "2i", 0.0874, 0.3399, 0.0633], ["C", "2i", 0.1349, 0.1181, 0.0517], ["C", "2i", 0.1952, 0.9814, 0.1216], ["C", "2i", 0.3955, 0.262, 0.0244], ["C", "2i", 0.4889, 0.3214, 0.0929], ["Se", "2i", 0.1301, 0.3423, 0.4951], ["Se", "2i", 0.1661, 0.6195, 0.1917], ["Se", "2i", 0.2463, -0.003, 0.4953], ["Se", "2i", 0.3404, 0.096, 0.7549], ["Se", "2i", 0.4034, 0.5227, 0.6884]], "relaxed_in": "r²SCAN+rVV10", "starting_structure": "a measured one from the Crystallography Open Database"}, "values": {"sites": {"Sb1": {"isomer_shift_mm_per_s": -3.61, "quadrupole_coupling_mm_per_s": 9.96, "Vzz_1e21_V_per_m2": -22.7, "asymmetry": 0.14, "Vzz_axis": "at 54° to its shortest bond (to Se)", "contact_hyperfine_field_T": null}, "Sb2": {"isomer_shift_mm_per_s": -5.25, "quadrupole_coupling_mm_per_s": 7.97, "Vzz_1e21_V_per_m2": -18.2, "asymmetry": 0.73, "Vzz_axis": "at 47° to its shortest bond (to Se)", "contact_hyperfine_field_T": null}}, "mean_isomer_shift_mm_per_s": -4.43}, "ground_state": {"method": "r²SCAN+rVV10", "program": "dft", "energy_above_hull_meV_per_atom": 70, "magnetic_order": "antiferromagnetic"}, "notes_on_the_results": {"notes": ["At Sb1 the calculation gives a contact hyperfine field of size 0.2 T.", "At Sb2 the calculation gives a contact hyperfine field of size 2.5 T.", "By Löwdin's projections, Sb1's valence shell holds 1.80 s and 2.63 p electrons, of which the p orbital along the axis of Vzz holds 1.05 electrons, and the two across it 0.79 each on average; Sb2's valence shell holds 1.87 s and 2.57 p electrons, of which the p orbital along the axis of Vzz holds 0.96 electrons, and the two across it 0.80 each on average. These counts move charge from anions to cations, so they compare only between sites with like neighbours, and to about 0.03 electron. In our tests such counts followed large changes of a gradient, but not always those of about 10%. In a few test crystals an s electron was worth about −19 mm/s of shift, and a p electron +1."]}, "run_times": {"this_property": ["r²SCAN+rVV10 single point with electric field gradients (74 atoms, 45 k-points, spin-polarised): 6.0 min on 16 vCPUs (AMD EPYC).", "r²SCAN+rVV10 single point (74 atoms, 45 k-points, spin-polarised): 6.3 min on 16 vCPUs (AMD EPYC).", "Together these used 3.3 vCPU-hours."]}}